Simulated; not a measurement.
{"material": "amorphous Si₄O₅N₂", "defect": "Si in place of O", "method": "These results are calculated by density functional theory, in the hybrid HSE06 unless a key names another functional. The film is modelled by 6 periodic cells, with no surface, which were chosen from 32 for a low energy, a wide gap and few dangling bonds. First learned NEP potentials quenched them from the melt at about 4 K/ps and a chosen density, with springs against gas molecules, and the learned PET-MAD-S 1.6 annealed those. r²SCAN then aged each by keeping whichever of over 100 local disturbances lowered it, and r²SCAN+rVV10 relaxed it to zero stress. Plain r²SCAN then relaxed its atoms once more. Each site is a random O atom of a cell. The film only relaxes about the defect, and isn't melted or annealed with it, so an impurity that was there during growth may be bonded otherwise. Our plane-wave PAW DFT code relaxed each charge at fixed volume and spin, first in r²SCAN (500 eV) from distorted starts and from the neighbouring charges' structures, and then in HSE06 (450 eV) from the best of those, at the k-point (¼, ¼, ¼), with Γ too for the band edges. Spin–orbit coupling and zero-point motion are left out. Charged cells have Kumagai and Oba's correction, and vertical levels that of Gake et al., both in our own code, with the film's dielectric constants from perturbation theory in r²SCAN, at Γ in one to three of its cells.", "known_error": "In our tests, mostly on vacancies, H and main-group guests in oxides and nitrides, a site's thermodynamic level in HSE06 moved by 0.05 eV in VASP at the same structures (root mean square), by 0.2 in a cell four times as large, and by 0.2 with 60% more starts, which moved a mean of six sites by 0.1. Most hardly moved, and a few by 1 eV or more. Those starts moved HSE06's vertical levels by 0.4 eV, and formation energies in both HSE06 and r²SCAN by 0.2, apart from two sites in Si₃N₄. Where we compared them, HSE06's gaps of such cells lay from about 1.5 eV under measured ones (SiO₂ and AlN) to about 1 over (Nb₂O₅), so whether a level near an edge is in a real film's gap isn't settled.", "check_against_measurements": "We found no measured level of an identified defect in an amorphous nitride. In HSE06, eleven vertical levels in amorphous oxides were 0.9 eV from measured absorption, photoemission and detrapping energies (root mean square), which misses our bar of 0.6, though an absorption also has the attraction that these leave out. The error in a change was 1.2 eV, against 2.1 for predicting none. HSE06's thermodynamic levels in two silicate glasses failed against redox potentials in melts: under 80% of pairs were in order, and changes were worse than predicting none. A melt compensates each charge and these cells don't, and the errors follow the defect's charge, by about 1 eV for each unit.", "warnings": ["Some of these results are doubtful; see the notes after them."], "definitions": "A level is the Fermi level at which two relaxed charges are equal in energy, whatever barrier lies between them. A vertical level keeps the atoms of its first charge, and has no attraction between electron and hole. Each method's edges are its own highest filled and lowest empty levels of the same cell with nothing added. They can be tail states, and they and the film's own traps can lie on the miscoordinated atoms that a fast quench leaves. U is the level at which a charge gains an electron less that at which it loses one. It is given only at sites where every carrier is on or beside the defect, so its mean needn't be the difference of the mean levels. A carrier counts as spread if under about half of it lies in a sphere of 15 atoms' volume. So small a cell can't hold a shallow, hydrogen-like state. A state with no unpaired electron is spin-restricted. Each method has its own state of each charge, which is the lowest that it found, except that one with a spread carrier has to be 0.7 eV lower to count, and one with a carrier trapped elsewhere 0.5 eV. Charges that weren't tried can be lower, as the film itself can trap further carriers. A bond is any contact within 0.45 Å of the covalent radii's sum that no third atom bridges at over 80°. Formation energies have the Fermi level at the method's own valence edge, and exchange atoms with Si and O₂ molecules. They leave out what the glass itself gained, where undoing the defect shows a gain. An atom's spin or share is that in its Voronoi cell.", "charges_tried": ["+2", "+1", "0", "−1", "−2"], "site": "6 of 6", "place_angstrom": [9.09, 5.71, 6.29], "bonds_of_the_O_that_was_there_in_r2scan": "Si at 1.61, Si at 1.61 Å", "the_host_cells_atoms_by_number_of_bonds_in_r2scan": {"N": {"2": 1, "3": 19}, "O": {"2": 50}, "Si": {"3": 1, "4": 39}}, "structure_before_relaxing_made_from_the_r2scan_host": {"lattice_angstrom": [[11.639, 0.125, -0.219], [0.125, 11.409, -0.137], [-0.219, -0.137, 11.221]], "positions_angstrom": {"N1": [8.12, 10.41, 4.03], "N2": [9.36, 0.56, 6.52], "N3": [5.11, 6.68, 9.82], "N4": [4.92, 9.62, 1.82], "N5": [10.39, 4.58, 4.05], "N6": [7.69, 3.04, 0.42], "N7": [8.94, 5.2, 1.93], "N8": [-0.1, 7.8, 9.24], "N9": [3.77, 2.01, 8.81], "N10": [6.03, 2.82, 7.15], "N11": [2.62, 10.43, 1.35], "N12": [6.72, 1.04, 2.52], "N13": [0.15, 7.5, 0.45], "N14": [10.82, 1.34, 8.37], "N15": [5.14, 2.8, 1.83], "N16": [5.77, 8.65, 4.25], "N17": [9.09, 8.79, 10.3], "N18": [6.52, 9.17, 8.76], "N19": [7.24, 10.09, 6.27], "N20": [10.32, 3.21, 6.05], "O21": [1.63, 0.79, 9.92], "O22": [9.0, 10.52, 8.47], "O23": [10.14, 2.74, 1.54], "O24": [1.78, 6.83, 2.58], "O25": [3.99, 0.15, 11.02], "O26": [11.39, 1.98, 3.76], "O27": [6.8, 8.66, 0.02], "O28": [10.94, 6.97, 2.81], "O29": [6.47, 1.94, 9.36], "O30": [1.51, 8.33, 7.02], "O31": [6.81, 4.61, 9.1], "O32": [7.72, 3.83, 5.15], "O33": [6.71, 7.11, 2.31], "O34": [9.65, 4.24, 10.77], "O35": [1.25, 3.5, 5.06], "O36": [3.26, 4.7, 9.05], "O37": [4.26, 7.05, 2.67], "O38": [3.21, 3.71, 6.64], "O39": [8.88, 7.87, 1.41], "O40": [0.13, 2.66, 10.81], "O41": [3.54, 6.96, 7.78], "O42": [3.2, 2.75, 0.05], "O43": [8.24, 10.43, 1.23], "O44": [1.72, 5.82, 6.23], "O45": [4.17, 9.08, 10.32], "O46": [1.31, 2.94, 8.44], "O47": [11.62, 4.85, 1.42], "O48": [5.34, 0.11, 7.84], "O49": [7.44, 6.06, 0.03], "O50": [4.67, 9.39, 6.62], "O51": [8.29, 7.85, 5.11], "O52": [3.16, 5.06, 4.18], "O53": [0.12, 10.09, -0.1], "O54": [5.31, 2.63, 4.48], "O55": [4.01, 0.62, 3.23], "O56": [0.45, 9.22, 2.4], "O57": [0.14, 0.42, 1.9], "O58": [3.25, 4.86, 1.61], "O59": [8.62, 7.87, 7.78], "O60": [3.39, 7.6, 5.29], "O61": [9.38, 0.69, 2.84], "O62": [10.71, 7.83, 6.32], "O63": [7.2, 1.27, 5.3], "O64": [5.22, 4.52, -0.13], "O65": [11.38, 10.12, 7.49], "O66": [0.38, 5.12, 10.25], "O67": [3.37, 9.87, 4.19], "O68": [2.34, 6.84, 10.17], "O69": [8.63, 2.96, 8.0], "Si70": [11.46, 4.39, -0.17], "Si71": [0.51, 1.89, 9.44], "Si72": [4.17, 3.78, 0.84], "Si73": [3.1, 5.95, 2.8], "Si74": [10.68, 1.49, 2.4], "Si75": [2.38, 4.53, 5.5], "Si76": [6.56, 2.73, 5.54], "Si77": [10.83, 8.68, 10.42], "Si78": [4.06, 10.2, 0.36], "Si79": [3.13, 1.33, 10.28], "Si80": [7.97, 6.51, 1.48], "Si81": [9.78, 2.12, 7.2], "Si82": [5.96, 10.03, 7.37], "Si83": [7.32, 9.12, 4.83], "Si84": [7.12, 3.17, 8.47], "Si85": [9.25, 4.4, 5.37], "Si86": [10.52, 5.41, 2.57], "Si87": [3.54, 6.28, 9.24], "Si88": [11.34, 3.29, 4.67], "Si89": [5.46, 8.11, 2.62], "Si90": [0.43, 7.6, 2.13], "Si91": [8.14, 11.36, 5.52], "Si92": [6.05, 5.34, 10.33], "Si93": [9.06, 3.79, 0.85], "Si94": [4.32, 8.9, 5.12], "Si95": [8.29, 9.09, 8.79], "Si96": [2.52, 7.18, 6.57], "Si97": [2.87, 3.36, 8.21], "Si98": [8.32, 9.03, 0.45], "Si99": [0.73, 6.69, 10.3], "Si100": [0.03, 8.41, 7.64], "Si101": [8.13, 11.3, 2.59], "Si102": [9.18, 7.32, 6.36], "Si103": [0.88, 10.41, 1.33], "Si104": [5.59, 8.34, 9.97], "Si105": [10.26, 11.23, 7.73], "Si106": [6.69, 2.3, 1.39], "Si107": [5.2, 1.7, 3.16], "Si108": [5.31, 1.65, 8.22], "Si109": [3.7, 10.49, 2.74], "Si110": [9.09, 5.71, 6.29]}}, "gap_in_hse06_ev": 5.7, "gap_in_r2scan_ev": 4.69, "levels": [{"charges": "+2/+1", "above_valence_edge_in_hse06_ev": 1.41, "below_conduction_edge_in_hse06_ev": 4.29, "above_valence_edge_in_r2scan_ev": 0.68}, {"charges": "+1/0", "above_valence_edge_in_hse06_ev": 1.46, "below_conduction_edge_in_hse06_ev": 4.24, "above_valence_edge_in_r2scan_ev": 0.82}, {"charges": "0/−1", "above_valence_edge_in_hse06_ev": 3.49, "below_conduction_edge_in_hse06_ev": 2.21, "above_valence_edge_in_r2scan_ev": 2.73, "notes_on_hse06": ["Here the spin changes on the atoms beside the Si, and hardly on the Si itself."]}, {"charges": "−1/−2", "above_valence_edge_in_hse06_ev": 4.54, "below_conduction_edge_in_hse06_ev": 1.16, "above_valence_edge_in_r2scan_ev": 3.87, "notes_on_hse06": ["Here the spin changes on the atoms beside the Si, and hardly on the Si itself."]}], "vertical_levels": [{"from_charge": "+2", "to_charge": "+1", "above_valence_edge_in_hse06_ev": 2.84, "below_conduction_edge_in_hse06_ev": 2.86}, {"from_charge": "+1", "to_charge": "+2", "above_valence_edge_in_hse06_ev": -0.23, "below_conduction_edge_in_hse06_ev": 5.93, "notes_on_hse06": ["Here it lies within the valence band."]}, {"from_charge": "+1", "to_charge": "0", "above_valence_edge_in_hse06_ev": 3.24, "below_conduction_edge_in_hse06_ev": 2.46}, {"from_charge": "0", "to_charge": "−1", "above_valence_edge_in_hse06_ev": 4.54, "below_conduction_edge_in_hse06_ev": 1.16}, {"from_charge": "−1", "to_charge": "0", "above_valence_edge_in_hse06_ev": 2.47, "below_conduction_edge_in_hse06_ev": 3.23}, {"from_charge": "−1", "to_charge": "−2", "above_valence_edge_in_hse06_ev": 6.02, "below_conduction_edge_in_hse06_ev": -0.32, "notes_on_hse06": ["Here it lies within the conduction band."]}], "u_by_charge_in_hse06_ev": {"+1": 0.05, "0": 2.03, "−1": 1.05}, "states_in_hse06": [{"charge": "+2", "unpaired_electrons": 0, "carriers": "on or beside the defect", "lowest_of_the_charges_tried_at_fermi_levels": "below 1.41 eV", "formation_energy_in_r2scan_ev": 5.53, "correction_included_in_hse06_ev": 1.49, "bonds_of_the_added_Si": "N at 1.76, N at 1.78, Si at 2.33, Si at 2.47 Å", "new_bonds_between_anions": ["N5–Si110 at 1.78 Å", "N20–Si110 at 1.76 Å"], "unpaired_electrons_tried_in_either_method": [0, 2], "starts": {"HSE06": 1, "r²SCAN": 15}, "largest_force_ev_per_angstrom": 0.022, "relaxed_positions_of_atoms_that_moved_over_0.15_angstrom": {"N2": [9.38, 0.73, 6.5], "N5": [10.86, 4.83, 4.13], "N6": [7.73, 2.87, 0.63], "N7": [8.81, 5.13, 2.35], "N8": [-0.03, 8.06, 9.23], "N11": [2.57, 10.27, 1.27], "N12": [6.58, 0.86, 2.53], "N13": [0.21, 7.69, 0.43], "N14": [10.77, 1.51, 8.36], "N20": [10.42, 3.53, 6.15], "O22": [9.2, 10.39, 8.29], "O23": [10.27, 2.85, 1.72], "O26": [11.12, 1.97, 3.97], "O27": [6.85, 8.48, -0.02], "O28": [10.93, 7.12, 2.76], "O32": [6.95, 3.83, 4.42], "O34": [9.51, 4.36, 10.99], "O35": [1.37, 3.32, 5.13], "O39": [8.93, 7.65, 1.25], "O40": [0.03, 2.86, 10.75], "O43": [8.17, 10.2, 1.34], "O47": [11.59, 5.02, 1.36], "O49": [7.37, 5.79, 0.18], "O53": [0.01, 10.3, -0.02], "O54": [4.96, 2.15, 4.59], "O55": [3.77, 0.5, 3.02], "O57": [0.24, 0.51, 2.09], "O59": [8.7, 7.73, 7.8], "O61": [9.29, 0.71, 2.61], "O62": [10.75, 8.19, 6.32], "O63": [7.34, 1.43, 5.21], "O65": [11.63, 10.41, 7.42], "O66": [0.12, 5.35, 10.16], "O69": [8.57, 3.17, 7.87], "Si70": [11.36, 4.56, -0.22], "Si76": [6.26, 2.6, 5.42], "Si77": [10.85, 8.87, 10.42], "Si81": [9.77, 2.31, 7.18], "Si85": [8.18, 4.76, 4.04], "Si86": [10.7, 5.55, 2.61], "Si93": [9.08, 3.67, 0.99], "Si99": [0.7, 6.86, 10.26], "Si100": [0.17, 8.68, 7.64], "Si102": [9.36, 7.4, 6.36], "Si105": [10.35, 11.36, 7.65], "Si106": [6.61, 2.19, 1.49], "Si107": [5.0, 1.49, 3.11], "Si109": [3.61, 10.33, 2.67], "Si110": [9.89, 5.11, 5.59]}}, {"charge": "+1", "unpaired_electrons": 1, "carriers": "on or beside the defect", "lowest_of_the_charges_tried_at_fermi_levels": "above 1.41 eV and below 1.46 eV", "formation_energy_in_r2scan_ev": 6.21, "correction_included_in_hse06_ev": 0.44, "bonds_of_the_added_Si": "N at 1.75, N at 1.76, Si at 2.45, Si at 2.48 Å", "new_bonds_between_anions": ["N5–Si110 at 1.75 Å", "N20–Si110 at 1.77 Å"], "atoms_with_most_spin": [{"atom": "Si85", "spin": 0.5, "from_the_added_atom_angstrom": 2.5, "bonds": "O at 1.59, Si at 2.45 Å"}, {"atom": "Si110", "spin": 0.18}], "unpaired_electrons_tried_in_either_method": [1, 3], "starts": {"HSE06": 1, "r²SCAN": 19}, "largest_force_ev_per_angstrom": 0.006, "relaxed_positions_of_atoms_that_moved_over_0.15_angstrom": {"N2": [9.38, 0.71, 6.48], "N4": [4.85, 9.49, 1.75], "N5": [10.78, 4.85, 4.11], "N6": [7.71, 3.0, 0.7], "N7": [8.95, 5.22, 2.12], "N8": [-0.04, 8.06, 9.22], "N10": [5.87, 2.64, 7.23], "N11": [2.54, 10.25, 1.25], "N12": [6.58, 0.92, 2.56], "N13": [0.22, 7.69, 0.42], "N14": [10.75, 1.49, 8.35], "N15": [5.08, 2.81, 2.04], "N18": [6.61, 9.04, 8.68], "N20": [10.32, 3.53, 6.14], "O21": [1.5, 0.87, 9.99], "O22": [9.19, 10.36, 8.23], "O23": [10.27, 2.87, 1.65], "O26": [11.14, 2.0, 3.94], "O28": [10.95, 7.12, 2.76], "O31": [6.67, 4.55, 9.11], "O32": [6.64, 3.93, 4.93], "O34": [9.54, 4.31, 10.88], "O35": [1.3, 3.35, 5.19], "O37": [4.34, 6.95, 2.76], "O39": [8.94, 7.79, 1.27], "O40": [0.08, 2.86, 10.75], "O42": [3.18, 2.69, 0.19], "O43": [8.15, 10.31, 1.28], "O47": [11.62, 5.04, 1.34], "O48": [5.27, -0.02, 8.07], "O49": [7.42, 5.91, 0.09], "O53": [-0.01, 10.29, -0.03], "O54": [4.89, 2.0, 4.68], "O55": [3.78, 0.49, 2.96], "O57": [0.22, 0.52, 2.06], "O59": [8.73, 7.7, 7.78], "O61": [9.29, 0.75, 2.63], "O62": [10.78, 8.17, 6.3], "O63": [7.31, 1.47, 5.26], "O65": [11.62, 10.4, 7.4], "O66": [0.14, 5.34, 10.14], "O69": [8.5, 3.06, 7.92], "Si70": [11.37, 4.55, -0.23], "Si76": [6.13, 2.51, 5.58], "Si77": [10.84, 8.86, 10.42], "Si81": [9.72, 2.29, 7.18], "Si85": [7.57, 5.11, 4.38], "Si86": [10.63, 5.55, 2.57], "Si99": [0.7, 6.85, 10.25], "Si100": [0.17, 8.67, 7.63], "Si102": [9.38, 7.38, 6.33], "Si105": [10.34, 11.35, 7.62], "Si106": [6.62, 2.3, 1.58], "Si107": [5.0, 1.49, 3.15], "Si108": [5.24, 1.53, 8.4], "Si109": [3.59, 10.32, 2.65], "Si110": [9.74, 5.07, 5.51]}}, {"charge": "0", "unpaired_electrons": 0, "carriers": "on or beside the defect", "lowest_of_the_charges_tried_at_fermi_levels": "above 1.46 eV and below 3.49 eV", "formation_energy_in_r2scan_ev": 7.03, "bonds_of_the_added_Si": "N at 1.77, N at 1.80, Si at 2.42, Si at 2.55 Å", "new_bonds_between_anions": ["N5–Si110 at 1.77 Å", "N20–Si110 at 1.80 Å"], "shortest_new_or_shortened_unbridged_contacts_between_the_films_cations": ["Si85–Si106 at 2.52 Å"], "unpaired_electrons_tried_in_either_method": [0, 2], "starts": {"HSE06": 1, "r²SCAN": 24}, "largest_force_ev_per_angstrom": 0.014, "relaxed_positions_of_atoms_that_moved_over_0.15_angstrom": {"N4": [4.85, 9.45, 1.74], "N5": [10.8, 4.79, 4.05], "N6": [7.65, 3.06, 0.71], "N7": [9.0, 5.25, 2.06], "N8": [-0.08, 8.0, 9.19], "N9": [3.72, 1.97, 8.99], "N10": [5.84, 2.59, 7.32], "N11": [2.55, 10.23, 1.23], "N12": [6.64, 1.06, 2.66], "N13": [0.22, 7.66, 0.39], "N15": [5.13, 2.96, 2.24], "N18": [6.59, 9.0, 8.65], "N19": [7.16, 10.26, 6.24], "N20": [10.29, 3.46, 6.06], "O21": [1.53, 0.86, 10.03], "O22": [9.17, 10.3, 8.2], "O23": [10.26, 2.86, 1.59], "O25": [3.89, 0.03, 11.0], "O26": [11.21, 1.99, 3.86], "O28": [10.97, 7.09, 2.73], "O29": [6.52, 1.82, 9.49], "O31": [6.71, 4.49, 9.17], "O32": [6.46, 4.0, 5.1], "O35": [1.32, 3.31, 5.22], "O37": [4.34, 6.92, 2.78], "O40": [0.08, 2.82, 10.7], "O42": [3.26, 2.63, 0.31], "O47": [11.65, 5.02, 1.28], "O48": [5.23, -0.07, 8.15], "O53": [-0.01, 10.25, -0.08], "O54": [4.85, 1.88, 4.76], "O55": [3.84, 0.5, 2.87], "O59": [8.69, 7.64, 7.73], "O61": [9.33, 0.74, 2.62], "O63": [7.32, 1.59, 5.34], "O64": [5.21, 4.46, 0.04], "O65": [11.54, 10.28, 7.28], "O66": [0.17, 5.3, 10.1], "Si70": [11.38, 4.52, -0.28], "Si72": [4.19, 3.73, 1.05], "Si76": [6.02, 2.53, 5.67], "Si78": [4.02, 10.06, 0.27], "Si79": [3.05, 1.3, 10.43], "Si81": [9.73, 2.25, 7.14], "Si84": [7.02, 3.06, 8.52], "Si85": [7.7, 4.02, 4.02], "Si86": [10.66, 5.52, 2.52], "Si91": [8.09, 11.53, 5.49], "Si95": [8.37, 8.95, 8.67], "Si99": [0.7, 6.82, 10.22], "Si100": [0.1, 8.55, 7.58], "Si102": [9.28, 7.25, 6.25], "Si105": [10.32, 11.28, 7.57], "Si106": [6.85, 2.68, 2.06], "Si107": [5.03, 1.51, 3.17], "Si108": [5.25, 1.48, 8.49], "Si109": [3.62, 10.33, 2.62], "Si110": [9.56, 4.91, 5.3]}}, {"charge": "−1", "unpaired_electrons": 1, "carriers": "on or beside the defect", "lowest_of_the_charges_tried_at_fermi_levels": "above 3.49 eV and below 4.54 eV", "formation_energy_in_r2scan_ev": 9.75, "correction_included_in_hse06_ev": 0.19, "bonds_of_the_added_Si": "N at 1.78, N at 1.82, Si at 2.39, Si at 2.56 Å", "new_bonds_between_anions": ["N5–Si110 at 1.78 Å", "N20–Si110 at 1.82 Å"], "shortest_new_or_shortened_unbridged_contacts_between_the_films_cations": ["Si85–Si106 at 2.45 Å"], "atoms_with_most_spin": [{"atom": "Si85", "spin": 0.65, "from_the_added_atom_angstrom": 2.4, "bonds": "O at 1.68, Si at 2.39, Si at 2.44 Å"}], "unpaired_electrons_tried_in_either_method": [1], "starts": {"HSE06": 1, "r²SCAN": 22}, "largest_force_ev_per_angstrom": 0.036, "relaxed_positions_of_atoms_that_moved_over_0.15_angstrom": {"N4": [4.84, 9.45, 1.75], "N5": [10.77, 4.79, 4.04], "N6": [7.64, 3.1, 0.78], "N7": [9.08, 5.29, 1.98], "N8": [-0.08, 8.0, 9.19], "N9": [3.72, 1.96, 9.0], "N10": [5.82, 2.56, 7.37], "N11": [2.55, 10.24, 1.24], "N12": [6.67, 1.13, 2.71], "N13": [0.23, 7.66, 0.39], "N15": [5.11, 2.97, 2.28], "N18": [6.59, 8.98, 8.65], "N19": [7.16, 10.24, 6.25], "N20": [10.25, 3.46, 6.05], "O21": [1.52, 0.84, 10.03], "O22": [9.17, 10.3, 8.2], "O23": [10.28, 2.85, 1.56], "O24": [1.88, 6.97, 2.54], "O25": [3.89, 0.02, 11.01], "O26": [11.23, 2.01, 3.86], "O28": [11.02, 7.09, 2.74], "O29": [6.51, 1.8, 9.53], "O31": [6.71, 4.47, 9.2], "O32": [6.38, 4.02, 5.23], "O35": [1.29, 3.33, 5.24], "O37": [4.37, 6.9, 2.79], "O40": [0.11, 2.82, 10.69], "O42": [3.26, 2.62, 0.32], "O43": [8.08, 10.4, 1.26], "O47": [11.69, 5.01, 1.27], "O48": [5.23, -0.1, 8.19], "O53": [0.0, 10.25, -0.07], "O54": [4.85, 1.86, 4.79], "O55": [3.87, 0.5, 2.88], "O57": [0.24, 0.52, 1.99], "O59": [8.7, 7.63, 7.73], "O61": [9.36, 0.71, 2.62], "O63": [7.29, 1.56, 5.41], "O64": [5.2, 4.46, 0.04], "O65": [11.55, 10.27, 7.28], "O66": [0.17, 5.3, 10.1], "Si70": [11.39, 4.51, -0.28], "Si72": [4.19, 3.72, 1.07], "Si76": [6.01, 2.53, 5.71], "Si78": [4.03, 10.06, 0.27], "Si79": [3.04, 1.29, 10.45], "Si81": [9.71, 2.24, 7.13], "Si84": [7.01, 3.03, 8.55], "Si85": [7.47, 4.35, 3.99], "Si86": [10.69, 5.52, 2.51], "Si90": [0.51, 7.72, 2.08], "Si91": [8.08, 11.52, 5.5], "Si92": [6.03, 5.23, 10.45], "Si95": [8.37, 8.94, 8.66], "Si99": [0.7, 6.81, 10.22], "Si102": [9.28, 7.21, 6.24], "Si105": [10.32, 11.27, 7.56], "Si106": [6.87, 2.82, 2.19], "Si107": [5.05, 1.53, 3.19], "Si108": [5.25, 1.45, 8.53], "Si109": [3.62, 10.34, 2.63], "Si110": [9.45, 4.87, 5.23]}}, {"charge": "−2", "unpaired_electrons": 0, "lowest_of_the_charges_tried_at_fermi_levels": "above 4.54 eV", "formation_energy_in_r2scan_ev": 13.63, "correction_included_in_hse06_ev": 0.88, "bonds_of_the_added_Si": "N at 1.78, N at 1.85, Si at 2.42, Si at 2.63 Å", "new_bonds_between_anions": ["N5–Si110 at 1.79 Å", "N20–Si110 at 1.85 Å"], "shortest_new_or_shortened_unbridged_contacts_between_the_films_cations": ["Si85–Si106 at 2.44 Å", "Si80–Si85 at 2.55 Å"], "unpaired_electrons_tried_in_either_method": [0], "starts": {"HSE06": 1, "r²SCAN": 13}, "largest_force_ev_per_angstrom": 0.033, "relaxed_positions_of_atoms_that_moved_over_0.15_angstrom": {"N1": [8.11, 10.56, 4.1], "N5": [10.88, 4.78, 4.01], "N6": [7.75, 2.95, 0.69], "N7": [9.21, 5.11, 1.91], "N8": [-0.12, 8.0, 9.2], "N9": [3.76, 2.02, 8.97], "N10": [5.89, 2.75, 7.32], "N11": [2.56, 10.29, 1.24], "N12": [6.71, 1.09, 2.68], "N13": [0.25, 7.63, 0.38], "N15": [5.19, 2.96, 2.18], "N16": [5.71, 8.83, 4.32], "N18": [6.56, 9.02, 8.7], "N19": [7.14, 10.3, 6.29], "N20": [10.26, 3.44, 6.0], "O22": [9.17, 10.31, 8.32], "O23": [10.39, 2.74, 1.47], "O24": [1.96, 6.97, 2.48], "O26": [11.23, 1.97, 3.85], "O28": [11.1, 7.0, 2.72], "O31": [6.86, 4.58, 9.28], "O32": [6.48, 4.16, 5.05], "O33": [6.89, 7.58, 2.42], "O35": [1.34, 3.3, 5.21], "O37": [4.45, 6.94, 2.79], "O39": [8.92, 7.56, 1.34], "O40": [0.24, 2.81, 10.64], "O42": [3.23, 2.58, 0.32], "O43": [8.12, 10.19, 1.39], "O46": [1.36, 2.88, 8.28], "O47": [11.81, 4.95, 1.22], "O48": [5.3, 0.03, 8.18], "O49": [7.12, 5.86, 0.5], "O50": [4.59, 9.5, 6.67], "O51": [8.23, 7.97, 5.2], "O53": [-0.02, 10.21, -0.05], "O54": [4.93, 1.98, 4.75], "O55": [3.86, 0.59, 2.91], "O57": [0.28, 0.45, 2.04], "O59": [8.67, 7.66, 7.78], "O61": [9.38, 0.64, 2.58], "O63": [7.33, 1.64, 5.41], "O64": [5.13, 4.3, -0.16], "O65": [11.5, 10.27, 7.3], "O66": [0.21, 5.29, 10.04], "Si70": [11.47, 4.48, -0.33], "Si72": [4.22, 3.67, 1.02], "Si76": [6.11, 2.7, 5.63], "Si80": [7.89, 6.31, 1.9], "Si81": [9.73, 2.26, 7.12], "Si83": [7.29, 9.27, 4.89], "Si85": [7.53, 4.55, 3.72], "Si86": [10.78, 5.43, 2.44], "Si90": [0.55, 7.66, 2.06], "Si91": [8.05, 11.57, 5.52], "Si92": [6.01, 5.21, 10.53], "Si95": [8.35, 8.94, 8.76], "Si98": [8.29, 8.81, 0.55], "Si99": [0.7, 6.82, 10.19], "Si106": [6.97, 2.79, 2.12], "Si107": [5.12, 1.57, 3.17], "Si108": [5.31, 1.59, 8.46], "Si110": [9.48, 4.87, 5.12]}}], "notes_on_the_results": {"warnings": ["HSE06 often shares a hole between two O in silica, as at five of our six sites of Al there, where spin resonance finds it on one."]}}